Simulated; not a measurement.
{"formula": "C17H22N2O2", "space_group": "P1", "property": "refractive index and optical absorption", "method": {"name": "r²SCAN+rVV10 by independent particles, moved to HSE06's gap, without excitons, local fields, phonons or spin–orbit coupling", "program": "dft", "known_error": "In our tests on three crystals of molecules or rare-gas atoms the refractive index was 6 to 9% too high, partly because their relaxed cells are denser than the measured ones."}, "notes": ["The onsets rest on HSE06's gap, which is too narrow in such crystals, and leave out excitons, which lower a real edge and so take back much of that error, or reverse it. In our two tests, that gap lay 0.3 and 0.4 eV above the measured edge of absorption.", "Coordinates of k are in the reciprocal axes of the conventional cell.", "The remaining notes are on the crystal's structure and ground state.", "In a crystal of molecules, the gap in r²SCAN+rVV10 was typically 35 to 45% narrower than by G₀W₀ in our tests."], "values": {"refractive_index_at_long_wavelengths": 1.74, "electronic_permittivity": 3.02, "refractive_index_at_589_nm": 1.77, "refractive_index_at_589_nm_by_polarisation": {"nearly perpendicular to the bc plane": 1.74, "at 30° from c": 1.76, "at 27° from b": 1.82}, "birefringence_at_long_wavelengths": 0.079, "birefringence_at_589_nm": 0.088, "abbe_number": 28, "onset_of_direct_absorption_at_1_per_μm_eV": 5.06, "onset_above_band_gap_eV": 0.62, "onset_of_direct_absorption_at_10_per_μm_eV": 5.23, "direct_absorption_at_589_nm_per_μm": 0, "efficiency_of_an_ideal_solar_cell_0.5_μm_thick_by_direct_absorption_percent": 0.0}, "structure": {"cell": {"a": 4.748, "b": 5.764, "c": 13.151, "alpha": 84.87, "beta": 84.95, "gamma": 82.47}, "sites": [["C", "1a", 0, 0, 0], ["C", "1a", 0.0586, 0.6552, 0.4002], ["C", "1a", 0.1387, 0.2751, 0.3359], ["C", "1a", 0.1982, 0.4266, 0.4059], ["C", "1a", 0.2439, 0.0154, 0.5846], ["C", "1a", 0.2024, 0.1494, 0.94], ["C", "1a", 0.2728, 0.3503, 0.9791], ["C", "1a", 0.3243, 0.0944, 0.8434], ["C", "1a", 0.4139, 0.3566, 0.484], ["C", "1a", 0.4609, 0.4882, 0.9237], ["C", "1a", 0.5182, 0.2295, 0.7886], ["C", "1a", 0.5956, 0.6608, 0.1783], ["C", "1a", 0.5901, 0.4279, 0.8285], ["C", "1a", 0.8065, 0.5809, 0.2565], ["C", "1a", 0.8112, 0.5725, 0.7774], ["C", "1a", 0.866, 0.7311, 0.3269], ["C", "1a", 0.9459, 0.3514, 0.2626], ["H", "1a", 0.084, 0.924, 0.0722], ["H", "1a", -0.0382, 0.8556, 0.9569], ["H", "1a", 0.1028, 0.7761, 0.4537], ["H", "1a", 0.2432, 0.0959, 0.3394], ["H", "1a", 0.1789, 0.4, 0.0536], ["H", "1a", 0.2675, 0.9439, 0.8092], ["H", "1a", 0.3605, 0.4687, 0.5475], ["H", "1a", 0.3922, 0.5937, 0.2008], ["H", "1a", 0.5089, 0.6458, 0.9544], ["H", "1a", 0.6525, 0.0451, 0.5328], ["H", "1a", 0.6231, 0.3946, 0.4501], ["H", "1a", 0.6156, 0.1758, 0.7152], ["H", "1a", 0.5546, 0.8521, 0.1691], ["H", "1a", 0.6731, 0.5968, 0.104], ["H", "1a", 0.6514, 0.6634, 0.6358], ["H", "1a", 0.7582, 0.9093, 0.3254], ["H", "1a", 0.7618, 0.7541, 0.797], ["H", "1a", 0.7948, 0.1028, 1.0189], ["H", "1a", 0.8949, 0.4132, 0.6371], ["H", "1a", 0.9018, 0.2301, 0.209], ["H", "1a", 1.0099, 0.6775, 0.6409], ["H", "1a", 1.0202, 0.506, 0.804], ["O", "1a", 0.3129, 0.8109, 0.6286], ["O", "1a", 0.9968, 0.1264, 0.5948], ["N", "1a", 0.4487, 0.1101, 0.52], ["N", "1a", 0.8408, 0.5789, 0.664]], "relaxed_in": "r²SCAN+rVV10", "starting_structure": "a measured one from the Crystallography Open Database"}, "ground_state": {"method": "r²SCAN+rVV10", "program": "dft", "energy_above_hull_meV_per_atom": 105, "magnetic_order": "none"}, "notes_on_the_results": {"notes": ["Every transition is moved up by 0.83 eV, which makes the least direct gap 4.85 eV, as in HSE06. The band gap in HSE06 is 4.45 eV, and without phonons nothing is absorbed between the two.", "The transition across r²SCAN+rVV10's least direct gap, at the zone-boundary point k = (0.5, 0, 0), is weak: its Kane energy 2|p|²/m is 0.04 eV, as a mean over polarisations. The first transition at that point whose mean Kane energy is 1 eV or more lies 0.38 eV higher.", "Some polarisation reaches 1 per μm at 4.93 eV, and at 5.21 eV all of them do, a spread of 0.28 eV. The first polarisation lies at 18° from c and the last at 40° from c, 38° apart.", "Up to 12 eV, the mean ε₂, smoothed by 0.1 eV, has peaks of 4.5 at 5.7 eV, 4.6 at 6.3 eV and 1.3 at 8.3 eV.", "The remaining notes are on the crystal's structure and ground state.", "Its volume ends 6% smaller than in the measured structure from which it began. The calculation leaves out thermal and zero-point expansion."]}, "run_times": {"this_property": ["HSE06 single point with band energies (43 atoms, 16 k-points, bands at 6 k-points): 27 s on 16 vCPUs (AMD EPYC).", "r²SCAN+rVV10 single point with independent-particle optics (43 atoms, 50 k-points, 150 bands, k·p interpolation between the k-points): 40 s on 16 vCPUs (AMD EPYC).", "r²SCAN+rVV10 single point with independent-particle optics (43 atoms, 50 k-points, 1 k-point for the optics, 62 empty bands): 32 s on 16 vCPUs (AMD EPYC).", "Together these used 26 vCPU-minutes."]}}